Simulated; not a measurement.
{"formula": "C16H19OP", "space_group": "P2_1", "property": "Bader charges", "method": {"name": "r²SCAN+rVV10, with Bader's analysis of the density", "program": "our DFT code", "known_error": "In our tests on over 100 crystals, our DFT code's and VASP's mean charges of an element differed by 0.01 e in the median, and by about 0.3 e at most, in perchlorates, where our DFT code's match a calculation with all the electrons."}, "notes": ["Sites are numbered by element in the order of the structure's list, and are given only where an element's atoms differ by 0.05 e or more.", "A Bader charge is not an oxidation state: in a salt it's usually smaller, and in an alloy it also counts how the atoms share the space.", "Our own script averages the atoms' charges, and gives any maximum of the density on a bond between two like atoms of a non-metal or metalloid to those atoms.", "The remaining notes are on the crystal's structure and ground state.", "In a crystal of molecules, the gap in r²SCAN+rVV10 was typically 35 to 45% narrower than by G₀W₀ in our tests."], "values": {"mean_charges_e": {"C": -0.15, "H": 0.04, "P": 3.07, "O": -1.52}, "charges_of_unlike_sites_e": {"C1": -0.03, "C2": -0.05, "C3": -0.05, "C4": -0.05, "C5": -0.06, "C6": -0.04, "C7": -0.52, "C8": -0.04, "C9": -0.68, "C10": -0.03, "C11": -0.69, "C12": -0.03, "C13": -0.03, "C14": -0.04, "C15": -0.03, "C16": -0.05, "H1": 0.09, "H2": 0.09, "H3": 0.05, "H4": 0.02, "H5": 0.03, "H6": 0.02, "H7": 0.05, "H8": 0.06, "H9": 0.02, "H10": 0.01, "H11": 0.07, "H12": 0.01, "H13": 0.01, "H14": 0.08, "H15": 0.05, "H16": 0.03, "H17": 0.08, "H18": 0.05, "H19": 0.03}, "mean_basin_volumes_Å3": {"C": 11.1, "H": 6.5, "P": 5.3, "O": 17.6}}, "structure": {"cell": {"a": 6.171, "b": 9.262, "c": 12.005, "beta": 101.78}, "sites": [["C", "2a", 0.0223, 0, 0.4291], ["C", "2a", 0.0333, 0.0608, 0.7804], ["C", "2a", 0.0783, 0.205, 0.7617], ["C", "2a", 0.1015, 0.6402, 0.9572], ["C", "2a", 0.1182, 0.5498, 0.8666], ["C", "2a", 0.1863, 0.9536, 0.7708], ["C", "2a", 0.2274, 0.4936, 0.5791], ["C", "2a", 0.28, 0.7245, 0.0097], ["C", "2a", 0.2813, 0.2431, 0.7354], ["C", "2a", 0.2846, 0.3918, 0.4888], ["C", "2a", 0.3185, 0.5409, 0.8294], ["C", "2a", 0.3191, 0.6439, 0.5633], ["C", "2a", 0.3856, -0.0093, 0.7416], ["C", "2a", 0.4329, 0.1344, 0.7244], ["C", "2a", 0.4773, 0.7189, 0.9709], ["C", "2a", 0.4966, 0.627, 0.882], ["H", "2a", 0.0262, -0.0113, 0.1742], ["H", "2a", 0.0466, 0.7855, 0.2325], ["H", "2a", 0.052, 0.1442, 0.0124], ["H", "2a", 0.0679, 0.0745, 0.3673], ["H", "2a", 0.093, 0.895, 0.4161], ["H", "2a", 0.1009, 0.0373, 0.5144], ["H", "2a", 0.1219, 0.5321, 0.1963], ["H", "2a", 0.1497, 0.8417, 0.7859], ["H", "2a", 0.2052, 0.4317, 0.4047], ["H", "2a", 0.2246, 0.2823, 0.4978], ["H", "2a", 0.2657, 0.7948, 0.0802], ["H", "2a", 0.2519, 0.6807, 0.4765], ["H", "2a", 0.2716, 0.7225, 0.6218], ["H", "2a", 0.3501, 0.1202, 0.1484], ["H", "2a", 0.3841, 0.2862, 0.9899], ["H", "2a", 0.4631, 0.3878, 0.4938], ["H", "2a", 0.4108, 0.6651, 0.2966], ["H", "2a", 0.5049, 0.9075, 0.7331], ["H", "2a", 0.4992, 0.6419, 0.5755], ["P", "2a", 0.3782, 0.425, 0.7172], ["O", "2a", 0.3774, 0.9222, 0.2777]], "relaxed_in": "r²SCAN+rVV10", "starting_structure": "a measured one from the Crystallography Open Database"}, "ground_state": {"method": "r²SCAN+rVV10", "program": "our DFT code", "energy_above_hull_meV_per_atom": 114, "magnetic_order": "none"}, "notes_on_the_results": {"notes": ["The basins leave out 4% of the cell, where the density is under 0.001 electrons per bohr³.", "The remaining notes are on the crystal's structure and ground state.", "Its volume ends 9% smaller than in the measured structure from which it began. The calculation leaves out thermal and zero-point expansion."]}, "run_times": {"this_property": ["Our DFT code, r²SCAN+rVV10 single point with Bader charges (74 atoms, 60 k-points): 47 s on 16 vCPUs (Intel Xeon)."]}}